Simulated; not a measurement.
{"formula": "KZnGaCl4", "space_group": "P2_1/m", "property": "band gap", "method": {"name": "HSE06, without phonons or spin–orbit coupling, but for the values that name the coupling", "program": "dft"}, "notes": ["Coordinates of k are in the reciprocal axes of the conventional cell."], "values": {"band_gap_eV": 4.77, "gap_type": "indirect", "valence_top_at": "zone-boundary point k = (0, 0.5, 0.5)", "conduction_bottom_at": "zone-boundary point k = (0, 0, 0.5)", "least_direct_gap_eV": 5.01, "least_direct_gap_at": "zone-boundary point k = (0, 0, 0.5)", "band_gap_with_spin_orbit_eV": 4.76}, "structure": {"cell": {"a": 6.649, "b": 6.84, "c": 8.586, "beta": 109.02}, "sites": [["K", "2e", 0.2012, 0.25, 0.0308], ["Zn", "2e", 0.7902, 0.25, 0.2218], ["Ga", "2e", 0.2763, 0.25, 0.5491], ["Cl", "2e", 0.5637, 0.25, 0.3655], ["Cl", "2e", 0.6332, 0.25, 0.9468], ["Cl", "4f", -0.0268, 0.4986, 0.7104]], "relaxed_in": "r²SCAN+rVV10", "starting_structure": "a calculated one from the Alexandria database"}, "ground_state": {"method": "r²SCAN+rVV10", "program": "dft", "energy_above_hull_meV_per_atom": 83, "band_gap_eV": 4.16, "magnetic_order": "none"}, "notes_on_the_results": {"notes": ["The gap with spin–orbit coupling is HSE06's, less the 0.01 eV that the coupling takes from the gap in r²SCAN on this structure."], "on_the_method": {"known_error": "In our tests on ten ionic halides to which it gave 4 to 6 eV, HSE06 was 1.1 to 2.6 eV narrower than the measured band gap."}}, "run_times": {"this_property": ["HSE06 single point with band energies (14 atoms, 20 k-points, bands at 10 k-points): 23 s on 16 vCPUs (Intel Xeon).", "r²SCAN single point (14 atoms, 24 k-points): 6 s on 4 vCPUs (Intel Xeon).", "r²SCAN single point (14 atoms, 120 k-points): 15 s on 16 vCPUs (Intel Xeon).", "r²SCAN single point with band energies, 3 runs (14 atoms, 24 k-points): from 8 s (bands at 38 k-points) to 18 s (bands at 86 k-points) on 16 vCPUs (Intel Xeon), summing to 35 s.", "r²SCAN+SOC single point with band energies (14 atoms, 24 k-points, with a search for the band edges over many further k-points): 17 s on 16 vCPUs (Intel Xeon).", "Together these used 24 vCPU-minutes.", "Of these, the runs added for a study of the band edges with spin–orbit coupling (methods run: r²SCAN, r²SCAN+SOC) used 18 vCPU-minutes.", "A calculation may also rest on runs that weren't added for it."]}}